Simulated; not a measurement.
{"formula": "Y6Pd2O", "space_group": "P2_1/c", "property": "orbital make-up of the electronic states", "method": {"name": "r²SCAN, with Löwdin's projections of the states", "program": "our DFT code", "known_error": "In our tests on 61 crystals, our DFT code and VASP agreed within 0.05 eV on a centre and 1 point on a share nine times in ten, but another choice of orbitals often changes a share by 10 to 60% of itself, and typically moves a centre by 0.1 eV, or by 0.3 for an early metal's d and 0.7 for a metal's p."}, "notes": ["Our DFT code projects the states on free atoms' orbitals, made orthogonal by Löwdin's method, and our own script averages over energy, so counts and shares are approximate.", "A shell's centre is the mean energy of the middle 80% of its filled states, over all its element's atoms, and its marks are the means around their 10% and 90% points. Its count includes its share of the bonds, so a formally empty shell has one too.", "What a shell has below the lowest energy that is counted, as in the 2s bands of N, O and F, is left out, so its count can be short.", "Energies are from the Fermi level, and states are counted down to −12 eV. A shell may have gaps between its marks, so its centre is a mean and needn't be a level. Weight in a distant band can pull a mark far out, and the centre too.", "Densities of states are of both spins, and are converged to about 5%, except beside narrow peaks and in dips. Those at the Fermi level are averaged over about 0.1 eV, so beside a steep edge they take in its tail.", "The rest of the states lies in shells that aren't named, such as most elements' outer s, or in no orbital, as between the atoms. Most metals' empty p shells aren't projected on, so their neighbours' counts and shares take in part of that weight.", "The d shell of Y is wide enough to take in part of the neighbours' states, so its weight in the filled states and at the Fermi level can be too high."], "caution": "The crystal's structure or ground state is in some doubt; see the notes after the results.", "values": {"filled_shells": {"Y 4d": {"electrons_per_atom": 1.9, "centre_eV": -1.62, "lower_mark_eV": -4.6, "upper_mark_eV": -0.2}, "Pd 4d": {"electrons_per_atom": 9.2, "centre_eV": -3.68, "lower_mark_eV": -4.0, "upper_mark_eV": -3.3}, "O 2p": {"electrons_per_atom": 4.9, "centre_eV": -5.76, "lower_mark_eV": -5.9, "upper_mark_eV": -4.6}}, "states_at_the_fermi_level_per_eV_per_atom": 0.84, "mean_states_per_eV_per_atom_in_ranges_from_the_fermi_level": {"−1.5 to 0 eV": 0.69, "−0.3 to 0 eV": 0.86, "0 to 0.3 eV": 0.84, "0 to 1.5 eV": 0.91}, "shares_at_the_fermi_level_percent": {"Y 4d": 80, "Pd 4d": 4, "the rest": 16}, "states_at_the_fermi_level_per_eV_per_atom_of_its_element": {"Y 4d": 1.0, "Pd 4d": 0.14, "O 2p": 0.033}}, "structure": {"cell": {"a": 6.428, "b": 6.993, "c": 11.436, "beta": 122.06}, "sites": [["Y", "4e", 0.1172, 0.0293, 0.2427], ["Y", "4e", 0.2345, 0.685, 0.0607], ["Y", "4e", 0.3695, 0.1782, 0.0577], ["Pd", "4e", 0.3088, 0.103, 0.7571], ["O", "2a", 0, 0, 0]], "relaxed_in": "r²SCAN", "starting_structure": "a calculated one from the Alexandria database"}, "ground_state": {"method": "r²SCAN", "program": "our DFT code", "energy_above_hull_meV_per_atom": 26, "magnetic_order": "ferromagnetic", "kind_of_order_is_decided_in_this_method": false}, "notes_on_the_results": {"notes": ["Within 1.5 eV of the Fermi level the density of states, per eV and atom and averaged over about 0.1 eV, is highest (1.27) at +1.30 eV. Within 1.5 eV of the Fermi level it is lowest (0.47) at −1.00 eV.", "The remaining notes are on the crystal's structure and ground state.", "The magnetic order is undecided, since the lowest states are too close to rank with confidence. DFT often gives a metal weak moments that the real one lacks, so this one's may not be real."]}, "run_times": {"this_property": ["Our DFT code, r²SCAN single point with density of states (18 atoms, 120 k-points, 700-point k-mesh for the density of states, spin-polarised): 4.7 min on 16 vCPUs (Intel Xeon)."]}}